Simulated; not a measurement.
{"formula": "K2AgSb", "space_group": "Cmcm", "property": "spin–orbit splittings at the band edges", "method": {"name": "r²SCAN with spin–orbit coupling", "program": "dft", "known_error": "In our tests on 11 semiconductors with no atom heavier than tellurium, r²SCAN's split-off energies were typically 5% under the measured ones (in Carrier and Wei, arXiv:cond-mat/0403409), while its gaps are usually too narrow, and its spin splittings have had only one test against measurement (Sakano et al., arXiv:1205.3005)."}, "notes": ["The bands, and so the gap, were made self-consistent with spin–orbit coupling, with no atom moved.", "The crystal has an inversion, which with time reversal keeps every level twofold, so no band's spins are split.", "Coordinates of k are in the reciprocal axes of the conventional cell.", "The remaining notes are on the crystal's structure and ground state.", "The gap in r²SCAN+rVV10 is typically 20 to 30% too narrow, by our tests."], "values": {"r²SCAN_gap_without_the_coupling_eV": 1.43, "r²SCAN_gap_with_the_coupling_eV": 1.4, "valence_top_at": "zone-boundary point k = (1, 0, 0)", "conduction_bottom_at": "Γ", "valence_spin_splitting_meV": 0, "valence_spin_splitting_coefficient_α_eV_Å": 0, "conduction_spin_splitting_meV": 0, "conduction_spin_splitting_coefficient_α_eV_Å": 0}, "structure": {"cell": {"a": 10.384, "b": 8.28, "c": 6.201}, "sites": [["K", "8g", 0.1718, 0.3523, 0.25], ["Ag", "4a", 0, 0, 0], ["Sb", "4c", 0, 0.7338, 0.25]], "relaxed_in": "r²SCAN+rVV10", "starting_structure": "a calculated one from the Open Quantum Materials Database"}, "ground_state": {"method": "r²SCAN+rVV10", "program": "dft", "energy_above_hull_meV_per_atom": 0, "magnetic_order": "none"}, "notes_on_the_results": {"notes": ["Without the coupling, the valence edge at the zone-boundary point k = (1, 0, 0) has three levels within 543 meV. With it, the second pair of levels there lies 423 meV lower than the first, and the third 670 meV lower. The closest fit to one threefold level has a split-off energy of 302 meV. That doesn't count as a value, since levels so far apart may be unrelated, and fit by chance.", "Without the coupling, the conduction edge isn't a threefold level that lies clear of the other bands, so it gets no split-off energy."]}, "run_times": {"this_property": ["r²SCAN single point, 2 runs (8 atoms): 8 s (36 k-points) and 16 s (144 k-points) on 4 vCPUs (Intel Xeon).", "r²SCAN single point with band energies, 2 runs (8 atoms, 36 k-points): 14 s (bands at 32 k-points) and 28 s (bands at 67 k-points) on 4 vCPUs (Intel Xeon).", "r²SCAN+SOC single point with band energies (8 atoms, 36 k-points, with a search for the band edges over many further k-points): 12 s on 16 vCPUs (Intel Xeon).", "Together these used 7.6 vCPU-minutes."]}}